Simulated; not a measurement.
{"formula": "CuFeF6", "space_group": "Fm-3m", "property": "Bader charges", "method": {"name": "r²SCAN+U (U = 3 eV on Cu and 2.5 eV on Fe), with Bader's analysis of the density", "program": "our DFT code", "known_error": "In our tests on over 100 crystals, our DFT code's and VASP's mean charges of an element differed by 0.01 e in the median, and by about 0.3 e at most, in perchlorates, where our DFT code's match a calculation with all the electrons."}, "notes": ["A Bader charge is not an oxidation state: in a salt it's usually smaller, and in an alloy it also counts how the atoms share the space.", "Our own script averages the atoms' charges, and gives any maximum of the density on a bond between two like atoms of a non-metal or metalloid to those atoms.", "The remaining notes are on the crystal's structure and ground state.", "In our tests on five chlorides and bromides, the gap in r²SCAN with a U was up to 1.5 eV too narrow. We have tested no fluoride, whose gap may be several eV too narrow.", "r²SCAN+U can choose the wrong magnetic order, or give one to a crystal that really has none.", "Where Cu is beyond divalent, the gap and the moments can be false: r²SCAN with a U gave both to LaCuO₃, whose films are paramagnetic metals (Wang et al., arXiv:2504.07369, 2025)."], "caution": "The crystal's structure or ground state is in some doubt; see the notes after the results.", "values": {"mean_charges_e": {"Cu": 1.82, "Fe": 2.21, "F": -0.67}, "mean_basin_volumes_Å3": {"Cu": 7.0, "Fe": 6.9, "F": 14.5}}, "structure": {"cell": {"a": 7.571}, "sites": [["Cu", "4a", 0, 0, 0], ["Fe", "4b", 0.5, 0.5, 0.5], ["F", "24e", 0.2486, 0, 0]], "relaxed_in": "r²SCAN+U (U = 3 eV on Cu and 2.5 eV on Fe)", "starting_structure": "a calculated one from the Alexandria database"}, "ground_state": {"method": "r²SCAN+U", "program": "our DFT code", "energy_above_hull_meV_per_atom": 21, "magnetic_order": "ferrimagnetic"}, "notes_on_the_results": {"notes": ["The basins leave out 7% of the cell, where the density is under 0.001 electrons per bohr³.", "The remaining notes are on the crystal's structure and ground state.", "The crystal lies 21 meV per atom above another structure of this formula, one from our own calculations in space group R-3."]}, "run_times": {"this_property": ["Our DFT code, r²SCAN+U single point with Bader charges (8 atoms, 7×7×7 k-mesh, spin-polarised): 29 s on 4 vCPUs (AMD EPYC)."]}}